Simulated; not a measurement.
{"step": "Mo(cyclo[CCHCHCHCH])* → Mo* + cyclo[CCHCHCHCH]*", "face": "Mo(111)", "about": "Part of a network of reactions for the thermal atomic layer deposition of Mo on itself. The slab was cut from the crystal at rev-vdW-DF2's lattice (a = 3.149 Å), and is 9.7 Å thick, with its lowest 50% of atoms held. In rev-vdW-DF2 its surface energy is 8% above that of the lowest face that was tried, (110). In rev-vdW-DF2's tests of this slab with Cl, CO and an adatom, a finer k-mesh than the energies' moved an energy of adsorption by up to 0.03 eV (1.5%), a wider cell (where the site was the same) by 0.010 eV (0.6%), and more held layers by 0.06 eV (3.7%), where the percentages are of those energies' mean size.", "method": "Plane-wave PAW DFT in our DFT code. rev-vdW-DF2 made the structures and vibrations, from starts that learned potentials proposed, and r²SCAN+rVV10, optB88-vdW and RPBE are single points on those structures. optB88-vdW is close kin to rev-vdW-DF2, so their agreement shows little, and RPBE has no dispersion, so it binds large fragments too weakly. A star marks what is adsorbed. Each fragment is alone in its cell on a clean face, where a film that grows is crowded and rough. Energies are electronic, with no zero-point energy unless they say so. The slab is Mo84, with its lowest 42 atoms held, in a cell of 1.20 nm² by 27.5 Å, with a dipole correction. Its k-mesh is 2×2 shifted for structures and 3×3 shifted for energies, which are extrapolated from a Gaussian smearing of 0.2 eV. Each energy had a search for lower electronic states. rev-vdW-DF2's also tested for a magnet, and the other methods have spin only where it found one. Wavenumbers are with the slab held still, so by the reduced mass the stretch of a bond to one of its atoms is too low, by up to about half where that atom is much the lighter. Reactants and products are each at their lowest found, and apart, from runs that aren't among those timed here. Atoms count as bonded within 1.22 times the sum of their covalent radii plus 0.1 Å, and hollows of different stacking aren't told apart.", "search": "The learned potential PET-MAD began 32 scans, and refined the lowest, which it also tried at 24 other places. Another learned potential climbed from 32 copies of the lowest tops. DFT tried 3 of the lowest paths, and a lower one may exist. Moves between sites and conformers are taken to be faster than the step. One calculator jumped between all these structures, which is the likely cause of any warning on its trajectory's energy.", "known_errors": ["Against 15 barriers of small molecules on Ru, Rh, Ir and NiAl, derived from measurements (three are those of functionals that match molecular beams, one of them RPBE), the mean absolute error was 0.41 eV (46% of the mean size) in rev-vdW-DF2, 0.50 (55%) in r²SCAN+rVV10, 0.35 (39%) in optB88-vdW and 0.16 (18%) in RPBE. On average rev-vdW-DF2 put the 7 from the gas 0.56 eV (77%) too low, the 5 splittings on the surface 0.29 eV (31%) too low and the 3 recombinations 0.28 eV (22%) too high. In rev-vdW-DF2, 29 differences between them of over 0.2 eV (0.87 on average) were 58% off, and 86% had the right sign. So rev-vdW-DF2 missed our pass mark (0.2 eV and 25%, with differences under 50% off and 85% right in sign). RPBE met it. Trends between faces are barely tested. No measured case had a halogen, a precursor or a large ligand, or was on Mo or a silicide.", "In all 26 whole reactions that were checked against tabulated enthalpies (of metal halides, carbonyls and RuO₄), all four methods put the way from the gaseous precursor to the film too far uphill, by a mean 1.6 to 1.9 eV a molecule (47% to 57% of the mean size). Their spread doesn't show this error, and how it's shared among the steps is unknown.", "A random 162 steps were searched again on PET-MAD alone, about three times as hard and from another seed. In rev-vdW-DF2 its top was over 0.1 eV lower (about 14% of a typical barrier) in 24, and that much higher in 11. Only 10 of the lower ones were converged saddles that lead to the products, and those were at most 0.5 eV lower.", "As a test of the program alone, VASP made r²SCAN+rVV10 single points on the same structures for 1099 steps of smaller fragments without spin. Its barriers differed from our DFT code's by a mean 0.004 eV (0.6% of their mean size), and by at most 0.03."], "outcome": "The top is a saddle that was converged on DFT's forces, with a negative curvature along its mode. DFT relaxations from its two sides gave the structures before and after it. Those could stop at 0.05 eV/Å, so either may be a shelf and no true minimum.", "top_above_the_reactants_eV": {"rev-vdW-DF2": 0.76, "r²SCAN+rVV10": 0.83, "optB88-vdW": 0.75, "RPBE": 0.78, "range": "0.08 eV, 10% of their mean size (0.08 eV without RPBE)"}, "reaction_energy_eV": {"rev-vdW-DF2": 0.21, "r²SCAN+rVV10": 0.27, "optB88-vdW": 0.18, "RPBE": 0.13, "range": "0.14 eV, 71% of their mean size (0.09 eV without RPBE)", "signs": "agree"}, "rates": {"about": "By transition-state theory, at kT/h over the highest in free energy of the top and the two sides, with no tunnelling, diffusion or count of equivalent paths. Where two fragments meet, a constant is per site, and is to be multiplied by both coverages. The adsorbate's atoms vibrate harmonically on a rigid slab, with imaginary modes and those under 50 cm⁻¹ raised to that, which understates the entropy of what is loosely bound.", "°C": [200, 300, 400], "forward": {"rev-vdW-DF2_zero_point_change_to_the_top_eV": -0.03, "rev-vdW-DF2_prefactor_over_the_top_at_300_°C_per_s": "4.5e+12", "log10_rate_constant_per_s": {"rev-vdW-DF2": [4.9, 6.3, 7.2], "r²SCAN+rVV10": [4.1, 5.6, 6.7], "optB88-vdW": [5.0, 6.3, 7.3], "RPBE": [4.6, 6.0, 7.0], "range": [0.9, 0.7, 0.6], "range_without_RPBE": [0.9, 0.7, 0.6]}}, "backward": {"rev-vdW-DF2_zero_point_change_to_the_top_eV": -0.05, "rev-vdW-DF2_prefactor_over_the_top_at_300_°C_per_s": "3.3e+12", "log10_rate_constant_per_s": {"rev-vdW-DF2": [7.2, 8.2, 8.8], "r²SCAN+rVV10": [7.1, 8.0, 8.7], "optB88-vdW": [7.0, 7.9, 8.6], "RPBE": [6.1, 7.3, 8.1], "range": [1.1, 0.9, 0.7], "range_without_RPBE": [0.2, 0.3, 0.2]}}}, "in_rev-vdW-DF2": {"apart": {"Mo(cyclo[CCHCHCHCH])*": "Mo to 7 Mo; C to 2 Mo (×2); C to 1 Mo (×2)", "Mo*": "Mo to 7 Mo", "cyclo[CCHCHCHCH]*": "C to 3 Mo; C to 2 Mo; C to 1 Mo (×3)"}, "along_the_path": {"before": {"eV_against_the_top_on_the_structures_mesh": -0.31, "parting_Mo1–C2_Å": 2.16, "bonded": "Mo to 7 Mo; C to 2 Mo (×2); C to 1 Mo (×2)"}, "top": {"eV_against_the_top_on_the_structures_mesh": 0.0, "parting_Mo1–C2_Å": 2.76, "bonded": "Mo to 7 Mo; C to 2 Mo (×2); C to 1 Mo (×3); H to 1 Mo"}, "after": {"eV_against_the_top_on_the_structures_mesh": -0.31, "parting_Mo1–C2_Å": 3.45, "bonded": "Mo to 7 Mo; C to 3 Mo; C to 1 Mo (×4)"}}, "at_the_top": {"bonds_to_the_slab_Å": {"Mo1–Mo(s)": [2.42, 2.6, 2.65, 2.74, 2.97, 3.02, 3.05], "C2–Mo(s)": [2.25, 2.3], "C3–Mo(s)": [2.57], "C5–Mo(s)": [2.38], "C7–Mo(s)": [2.5], "C9–Mo(s)": [2.33, 2.53], "H10–Mo(s)": [2.08]}, "own_bonds_Å": {"C2–C3": 1.46, "C3–C5": 1.42, "C5–C7": 1.41, "C2–C9": 1.5, "C7–C9": 1.46, "C9–H10": 1.16}, "bader_charge_e": -1.12, "bader_charges_e": {"Mo1": 0.02, "C2": -0.5, "C3": -0.12, "C5": -0.16, "C7": -0.14, "C9": -0.31}, "work_function_eV": {"clean": 4.27, "with_it": 4.09}, "d_band_centre_of_the_bonded_atoms_when_clean_eV": -0.16, "largest_move_of_a_slab_atom_Å": 0.18, "wavenumbers_cm-1": "57 104 120 132 157 207 237 255 320 559 580 721 746 761 800 834 862 885 1022 1030 1052 1082 1134 1264 1346 1378 2314 3086 3118 3135", "structure_Å": "Mo1 0.00 0.00 0.84; C2 1.57 -2.18 1.44; C3 2.44 -3.21 2.01; H4 3.51 -3.10 2.13; C5 1.68 -4.31 2.49; H6 2.08 -5.18 3.01; C7 0.32 -4.11 2.15; H8 -0.52 -4.72 2.46; C9 0.20 -2.79 1.52; H10 -0.69 -2.15 1.89; Mo(s) 0.00 -0.03 -1.58; Mo(s) -2.57 0.45 -0.68; Mo(s) 0.82 -2.50 -0.71; Mo(s) 1.72 1.90 -0.67; Mo(s) -0.83 2.35 0.10; Mo(s) 2.49 -0.58 0.16; Mo(s) -1.72 -2.00 0.10; Mo(s) 1.67 -4.83 0.17"}}, "doubts": ["Some of these results are doubtful; see the notes after them."], "notes_on_the_results": {"doubts": ["On a rigid slab the saddle has no imaginary mode, so its lowest one is left out of the rates."]}, "run_times": ["a search for a fragment's poses with the learned potential PET-MAD (94 atoms): 1,584 s on 16 vCPUs (Intel Xeon).", "a search for a step's saddles with the learned potential PET-MAD (94 atoms): 2,578 s on 16 vCPUs (Intel Xeon).", "rev-vdW-DF2 search for a saddle and its ends in our DFT code, with the learned potential PET-MAD choosing the steps, 2 runs (94 atoms): 924 to 4,570 s each on 16 vCPUs (AMD EPYC, Intel Xeon).", "rev-vdW-DF2 relaxation of a slab in our DFT code (84 atoms): 71 s on 16 vCPUs (Intel Xeon).", "rev-vdW-DF2 single point on a slab in our DFT code, with a search for lower electronic states, 3 runs (84 to 94 atoms): 73 to 998 s each on 16 vCPUs (AMD EPYC, Intel Xeon).", "r²SCAN+rVV10 single point on a slab in our DFT code, with a search for lower electronic states, 2 runs (84 to 94 atoms): 220 to 271 s each on 16 vCPUs (AMD EPYC).", "optB88-vdW single point on a slab in our DFT code, with a search for lower electronic states, 2 runs (84 to 94 atoms): 70 to 139 s each on 16 vCPUs (AMD EPYC).", "RPBE single point on a slab in our DFT code, with a search for lower electronic states, 2 runs (84 to 94 atoms): 80 to 83 s each on 16 vCPUs (AMD EPYC).", "searches for saddles and their ends with a learned potential, and not DFT (94 atoms): 24 s on one shared H100.", "rev-vdW-DF2 force constants of an adsorbate by finite differences in our DFT code, 2 runs (94 atoms): 996 to 3,288 s each on 16 vCPUs (Intel Xeon)."]}